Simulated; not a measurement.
{"material": "amorphous Sb₂₅Ga₆Si₆Se₆₃", "family": "chalcogenide glasses", "design": {"Ge": 0, "As": 0, "Sb": 25, "Si": 6, "Ga": 6, "chalcogens": {"Se": 100}}, "nominal_atomic_percent": {"Sb": 25, "Ga": 6, "Si": 6, "Se": 63.0}, "method": "One small cell of this glass, which a learned potential quenched from the melt. r²SCAN-D3 in the DFT code relaxed the atoms without spin, in a cell whose volume the potential had set, and HSE06 was run on the result. A gap lies between a cell's highest filled and lowest empty levels at Γ. The gap without tail states leaves about four orbitals per hundred atoms out of each band. The formation energy is from the elements' crystals, with no correction. The quench is many orders of magnitude faster than any real melt's, and the glass has no hydrogen or pores, so a deposited film may be denser or lighter. This composition may crystallise or unmix when it is really melted. In tests r²SCAN-D3 lowered the potential's resting cells by 20 to 75 meV/atom, so the potential's structures are approximate. No glass with Sb and without Ge was compared with measurements. In such selenides this potential has given Sb four Se at 2.72 Å, where measured Ge–Ga–Sb–Se glasses have three at 2.58 Å, so this network may be its artefact.", "check_against_measurements": "None of these values has been checked against measurements.", "atoms_in_the_cell": {"Ga": 5, "Sb": 19, "Se": 50, "Si": 5}, "shows_crystalline_order": false, "formation_energy_ev_per_atom": -0.285, "relaxation": {"converged": true, "steps": 37, "energy_change_ev": -3.975, "largest_force_left_ev_per_angstrom": 0.052}, "structure_from_the_learned_potential": {"cubic_cell_side_angstrom": 13.357, "positions_angstrom": {"Ga": [[0.619, 1.661, 7.759], [12.498, 7.213, 8.245], [9.665, 9.032, 9.298], [9.505, 3.938, 11.531], [9.242, 1.25, 9.09]], "Sb": [[11.936, 10.416, 5.015], [3.93, 0.709, 0.878], [0.637, 0.33, 4.289], [1.663, 6.513, 0.613], [6.425, 0.846, 7.064], [5.526, 8.683, 5.598], [5.561, 4.521, 12.005], [5.932, 12.036, 3.405], [8.209, 6.183, 4.62], [11.53, 11.548, 0.655], [1.817, 8.713, 6.264], [10.744, 7.667, 13.34], [3.115, 10.876, 12.664], [5.067, 4.383, 8.359], [10.782, 3.615, 3.591], [3.301, 12.001, 8.553], [1.606, 4.151, 3.441], [0.201, 9.347, 10.807], [7.362, 3.441, 2.218]], "Se": [[3.392, 6.979, 11.865], [12.968, 9.591, 7.829], [0.141, 3.535, 9.226], [3.902, 13.199, 11.773], [6.564, 5.779, 9.991], [9.9, 4.577, 5.822], [11.529, 3.098, 12.584], [10.323, 8.425, 4.142], [6.345, 11.573, 7.126], [7.391, 9.463, 9.974], [0.037, 6.805, 10.42], [9.361, 5.206, 2.015], [9.233, 6.38, 11.712], [8.515, 11.641, 3.84], [0.388, 9.074, 0.108], [6.321, 4.391, 4.433], [9.028, 1.749, 3.245], [7.117, 7.118, 6.854], [8.951, 0.903, 6.705], [8.921, 9.447, 0.784], [11.326, 0.319, 9.901], [3.657, 6.996, 5.124], [7.492, 13.261, 10.149], [3.258, 8.06, 1.938], [0.183, 5.887, 6.444], [4.503, 2.684, 10.18], [0.921, 12.966, 8.983], [6.405, 13.314, 1.199], [0.646, 9.281, 3.997], [6.4, 6.415, 0.539], [3.073, 9.761, 9.815], [9.875, 11.038, 7.976], [9.401, 3.611, 9.173], [2.535, 2.818, 6.68], [7.554, 2.799, 12.495], [13.242, 5.898, 2.653], [12.342, 1.381, 5.991], [5.544, 0.966, 4.583], [3.017, 5.941, 8.739], [2.822, 11.946, 1.841], [13.217, 13.181, 12.879], [5.505, 9.88, 13.067], [10.929, 9.598, 11.365], [10.135, 6.999, 8.208], [0.408, 2.079, 2.389], [6.61, 8.387, 3.176], [11.853, 12.488, 3.206], [9.674, 13.241, 13.312], [2.888, 11.144, 6.093], [3.161, 4.391, 1.402]], "Si": [[11.342, 0.88, 12.099], [1.513, 4.55, 7.761], [8.634, 9.514, 3.062], [7.811, 11.391, 8.872], [4.67, 7.818, 0.175]]}}, "structure_relaxed_by_dft": {"cubic_cell_side_angstrom": 13.357, "positions_angstrom": {"Ga": [[0.531, 1.495, 7.833], [12.647, 7.156, 8.069], [9.751, 9.078, 9.253], [9.454, 4.265, 12.186], [8.848, 1.367, 9.429]], "Sb": [[12.001, 10.507, 4.895], [4.254, 1.024, 0.93], [0.516, 0.361, 4.051], [1.345, 6.263, 0.354], [6.193, 0.648, 6.891], [4.975, 8.541, 4.756], [5.542, 4.171, 12.604], [5.925, 11.855, 3.096], [7.959, 6.344, 5.423], [11.914, 11.783, 0.295], [2.005, 9.24, 6.218], [10.843, 7.945, 13.112], [3.423, 11.011, 12.653], [4.378, 3.2, 8.772], [10.882, 3.464, 4.362], [3.25, 12.299, 8.557], [1.393, 4.058, 3.22], [0.707, 9.575, 10.354], [7.4, 3.357, 2.971]], "Se": [[3.691, 6.563, 11.742], [13.135, 9.534, 7.515], [0.122, 3.528, 9.128], [4.369, 0.884, 11.655], [6.474, 4.844, 10.162], [9.647, 3.559, 6.755], [11.626, 3.498, 12.73], [10.729, 8.484, 3.838], [6.419, 11.454, 6.883], [7.439, 9.411, 9.88], [0.502, 6.992, 10.144], [9.281, 5.212, 2.993], [9.101, 6.606, 11.88], [8.495, 11.564, 3.772], [1.321, 9.57, 13.058], [6.249, 4.442, 5.246], [9.294, 1.642, 3.486], [6.093, 7.794, 6.846], [8.946, 1.298, 6.932], [9.162, 9.768, 0.704], [11.134, 1.007, 9.901], [4.051, 6.326, 3.617], [7.155, 13.148, 9.991], [3.109, 7.731, 1.889], [0.354, 5.889, 6.244], [2.81, 2.481, 10.748], [0.816, 12.867, 9.156], [6.512, 13.108, 0.895], [0.845, 9.578, 3.896], [6.387, 6.062, 0.766], [3.376, 9.896, 9.543], [9.967, 11.194, 8.013], [8.595, 3.832, 9.8], [2.472, 2.545, 6.637], [7.784, 2.905, 13.224], [13.192, 5.966, 2.572], [12.319, 1.033, 6.029], [5.628, 0.796, 4.328], [3.389, 5.527, 8.321], [2.932, 12.249, 1.666], [0.061, 0.281, 12.651], [5.533, 9.584, 0.0], [11.165, 9.703, 11.2], [10.275, 7.055, 8.108], [13.099, 2.215, 2.433], [7.173, 7.953, 3.244], [11.812, 12.448, 2.999], [9.918, 13.357, 13.252], [2.743, 11.705, 6.053], [2.511, 4.031, 0.854]], "Si": [[11.434, 1.303, 12.139], [1.504, 4.465, 7.595], [8.907, 9.51, 2.962], [7.829, 11.305, 8.723], [4.723, 7.467, 0.131]]}}, "run_times": ["a learned potential's quench at 0.5 K/ps in LAMMPS, 4 melts to a run, 4 runs (400 atoms): 5,442 to 7,999 s each on 4 vCPUs (AMD EPYC).", "a learned potential's quench of 6 small cells in LAMMPS (83 atoms): 351 s on 4 vCPUs (AMD EPYC).", "r²SCAN-D3 relaxation, 6 runs (77 to 83 atoms): 302 to 879 s each on 16 vCPUs (AMD EPYC, Intel Xeon).", "r²SCAN-D3 single point, 6 runs (77 to 83 atoms): 10 to 15 s each on 16 vCPUs (AMD EPYC).", "HSE06 single point, 6 runs (77 to 83 atoms): 29 to 66 s each on 16 vCPUs (AMD EPYC, Intel Xeon)."]}